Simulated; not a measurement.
{"formula": "ScHfBi", "space_group": "I4/mmm", "property": "relaxed structure and formation energy", "method": {"name": "r²SCAN", "program": "dft", "known_error": "On compounds other than oxides and halides in our tests, it missed measured formation enthalpies by 0.06 eV per atom and volumes by 1.6% on average. Its competing phases and elements may have used any of our builds. Put on one zero, their energies agreed within 0.13 meV per atom in nine of ten, but about one magnetic run in fifty ended in another state."}, "notes": ["A learned potential took the relaxation's first steps, and DFT finished it. No distortion of lower symmetry was looked for, except any that an order of spins or orbitals brings, so the crystal may be unstable against one.", "The values with spin–orbit coupling rest on a further run, with no atom moved. All the others leave it out. In our tests on four compounds of Pb, formation energies lay 0.12 eV per atom below measured enthalpies on average without the coupling, and 0.03 below with it.", "The hull is built from a list of measured and predicted phases of these elements, in the same method. Most of those were relaxed by a learned potential and then loosely by DFT, which in a few left the potential's cell as it was.", "In our tests the cohesive energies of 22 transition metals missed by 0.4 eV per atom on average, and a compound carries its elements' errors in proportion.", "Without spin–orbit coupling, which lowers free atoms of Tl, Pb, Bi and Po, the cohesive energy is too high.", "The states at the Fermi level are averaged over about 0.1 eV.", "The formation energy is relative to hcp Sc (ferromagnetic in r²SCAN, unlike the real metal; the moments lower that metal by about 40 meV per Sc atom), hcp Hf and rhombohedral Bi.", "Our list of phases has no other structure of this formula, so none was compared."], "structure": {"cell": {"a": 4.219, "c": 16.093}, "sites": [["Sc", "4e", 0, 0, 0.1703], ["Hf", "4c", 0, 0.5, 0], ["Bi", "4e", 0, 0, 0.3576]], "relaxed_in": "r²SCAN", "before_relaxation": {"source": "a calculated one from the Alexandria database", "space_group": "I4/mmm", "cell": {"a": 4.236, "c": 16.152}, "sites": [["Sc", "4e", 0, 0, 0.17], ["Hf", "4c", 0, 0.5, 0], ["Bi", "4e", 0, 0, 0.3574]]}}, "values": {"formation_energy_eV_per_atom": -0.46, "energy_above_hull_meV_per_atom": 107, "cohesive_energy_eV_per_atom": 4.68, "band_gap_eV": 0.0, "states_at_fermi_level_per_eV_per_atom": 0.95, "unenhanced_sommerfeld_coefficient_mJ_per_K2_per_mol_of_atoms": 2.24, "density_g_per_cm3": 10.03, "volume_Å3_per_atom": 23.87, "magnetic_order": "none", "formation_energy_with_spin_orbit_eV_per_atom": -0.425, "band_gap_with_spin_orbit_eV": 0.0, "states_at_fermi_level_with_spin_orbit_per_eV_per_atom": 0.96, "dimensions_of_bonding": 3, "is_polar": false, "nearest_neighbours_Å": {"Hf–Hf": 2.98, "Sc–Bi": 3.02}, "neighbours": {"Sc": "5 Bi at 3.02 Å and 4 Hf at 3.46 Å", "Hf": "4 Hf at 2.98 Å, 4 Bi at 3.11 Å and 4 Sc at 3.46 Å [distorted cuboctahedron]", "Bi": "5 Sc at 3.02 Å and 4 Hf at 3.11 Å"}, "shortest_distances_of_other_pairs_Å": {"Sc–Sc": 3.94}, "lowest_mixture_of_other_formulas": [{"formula": "ScBi", "space_group": "P6_3/mmc", "share_of_atoms": 0.667, "formation_energy_eV_per_atom": -0.85, "structure_is_from": "our own calculations"}, {"formula": "Hf", "share_of_atoms": 0.333}], "energy_above_that_mixture_meV_per_atom": 107}, "notes_on_the_results": {"notes": ["Weak moments appear on a coarse mesh of k-points, but not on the finest."]}, "run_times": {"relaxation_and_ground_state": ["The learned potential PET-MAD, first guess at the structure, which DFT may not use (6 atoms): 14 s on 4 vCPUs (AMD EPYC).", "r²SCAN single point, 16 runs: from 8 s (6 atoms, 243 k-points, light settings) to 49 s (6 atoms, 576 k-points, spin-polarised) on 4 vCPUs (Intel Xeon), summing to 7.0 min.", "r²SCAN single point, 3 runs (12 atoms, 144 k-points, spin-polarised, light settings): 12 to 37 s each on 16 vCPUs, summing to 73 s.", "r²SCAN relaxation (6 atoms, 243 k-points, spin-polarised, 6 steps): 11 s on 16 vCPUs (AMD EPYC).", "r²SCAN single point with band energies (6 atoms, 400 k-points, bands at 157 k-points): 43 s on 4 vCPUs (Intel Xeon).", "r²SCAN single point with density of states (6 atoms, 147 k-points, 1,176-point k-mesh for the density of states): 15 s on 4 vCPUs (Intel Xeon).", "r²SCAN+SOC single point with density of states (6 atoms, 147 k-points, 1,176-point k-mesh for the density of states): 14 s on 16 vCPUs (Intel Xeon).", "Together these used 59 vCPU-minutes."]}}